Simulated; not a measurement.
{"formula": "Cu3PSe2S2", "space_group": "Pmn2_1", "property": "piezoelectric response", "method": {"name": "r²SCAN, from the Berry phases and stresses of strained cells, the Born charges and the vibrations at Γ, at 0 K", "program": "dft", "known_error": "In our tests of r²SCAN on three crystals like wurtzite, d₃₃ was 2 to 20% from the measured one, and a soft crystal's coefficients, or those whose electrons' and atoms' parts largely cancel, can be much further off."}, "notes": ["The coefficients are the independent ones of one domain, in Voigt's notation, with x along a and y in the plane of a and b. e is for a held strain, and d for a free crystal. Both change sign in the inverted crystal.", "The remaining notes are on the crystal's structure and ground state.", "r²SCAN puts Cu's and Ag's filled d levels too high, so such a compound's gap is typically 0.6 to 1.1 eV too narrow, and can close."], "values": {"largest_longitudinal_e_C_per_m2": 0.21, "largest_longitudinal_d_pC_per_N": 1.8, "largest_shear_d_pC_per_N": 2.5, "size_of_hydrostatic_d_pC_per_N": 0.3, "largest_longitudinal_g_mV_m_per_N": 16.8, "largest_thickness_coupling_k2_percent": 0.3, "largest_shear_thickness_coupling_k2_percent": 0.2, "largest_clamped_film_e31f_C_per_m2": 0.14, "largest_harvesting_figure_GPa": 0.18, "e_C_per_m2": {"e15": -0.06, "e24": 0.03, "e31": 0.03, "e32": 0.07, "e33": -0.21}, "d_pC_per_N": {"d15": -2.2, "d24": 1.1, "d31": 0.3, "d32": 1.1, "d33": -1.8}, "elastic_constants_GPa": {"C11": 120, "C12": 60.4, "C13": 43.3, "C22": 126, "C23": 50.4, "C33": 160, "C44": 30.1, "C55": 28.9, "C66": 32.0}}, "structure": {"cell": {"a": 7.371, "b": 6.509, "c": 6.238}, "sites": [["Cu", "2a", 0, 0.1721, 0], ["Cu", "4b", 0.2476, 0.3406, 0.4621], ["P", "2a", 0, 0.8188, 0.492], ["Se", "2a", 0, 0.1435, 0.6127], ["Se", "2a", 0, 0.8241, 0.1311], ["S", "4b", 0.2348, 0.6623, 0.6016]], "relaxed_in": "r²SCAN", "starting_structure": "a calculated one from the Materials Project"}, "ground_state": {"method": "r²SCAN", "program": "dft", "energy_above_hull_meV_per_atom": 19, "magnetic_order": "none"}, "notes_on_the_results": {"notes": ["The longitudinal e is largest in size along c, at −0.21 C/m². Of that, +0.33 comes from the electrons with the atoms held, and −0.54 from the atoms' shifts.", "A plate's most nearly longitudinal thickness vibration has a coupling k² of up to 0.3%, with the plate's normal along c. Along it, the static permittivity with the cell held is 11.8, and the stiffness against stretching is 160 GPa. A shear thickness vibration's k² is up to 0.2%, with the normal along (x, y, z) = (0.00, 0.58, 0.82). Its motion is along (x, y, z) = (0.00, 0.89, −0.45), with an e of 0.10 C/m² in size and a stiffness at zero field of 42.7 GPa. The static permittivity along that normal is 11.7.", "In a film that its substrate holds in the plane, the transverse coefficient e₃₁,f, which is the charge on its faces for a stretch in the plane, is up to 0.14 C/m² in size, with the film's normal along c. With that normal, e₃₁,f is +0.14 C/m² for a stretch along (x, y, z) = (0.00, 1.00, 0.00), against +0.09 for one across that. Of the +0.14, −0.34 comes from the electrons with the atoms held, and +0.48 from the atoms' shifts, to which the vibration at 372 cm⁻¹ (84% P and 13% Se, by kinetic energy) gives +0.25. The harvesting figure e₃₁,f²/ε is up to 0.18 GPa, with the normal along c, where the film's relative permittivity is 11.8.", "In size, the largest longitudinal d is 1.8 pC/N, along c. The largest voltage coefficient g of a plate with electrodes on its faces, which is d over the free crystal's permittivity, both along its normal, is 16.8 mV m/N, along c. The largest shear coefficient of any cut is 2.5 pC/N in size, with the field along (x, y, z) = (0.00, 0.53, 0.85), and the shear in a plane that contains the field. The hydrostatic coefficient, which is the polarisation that an equal pressure on all sides gives, is 0.3 pC/N in size. For a field along the polar axis, in whichever sense gives the larger result, the least of the three principal strain coefficients is −1.1 pC/N."]}, "run_times": {"this_property": ["r²SCAN DFPT Γ-point phonons, permittivity and Born charges with their ground state (16 atoms, 96 k-points, 504-point k-mesh for the density and further k-points of its own for the field's response): 4.5 min on 16 vCPUs (AMD EPYC).", "r²SCAN single point with Berry-phase polarisation, 7 runs (16 atoms, 336 k-points): 27 to 39 s each on 16 vCPUs (AMD EPYC), summing to 4.1 min.", "Together these used 2.3 vCPU-hours."]}}